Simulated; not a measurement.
{"formula": "YUSe4", "space_group": "C2/m", "property": "band gap", "method": {"name": "HSE06, without phonons or spin–orbit coupling", "program": "dft", "known_error": "We have no test on such magnets, and in our tests on four magnetic dioxides of actinides HSE06 missed the measured gap by 0.3 eV on average."}, "notes": ["Whether the gap is direct is judged in the zone of the magnetic cell, which is twice as large as the crystal's primitive cell and folds its bands.", "Spin–orbit coupling, which is left out, splits a partly filled f shell, and may change this gap markedly.", "The remaining notes are on the crystal's structure and ground state.", "A partly filled 5f shell has several states in r²SCAN, and a calculation can end in one that is up to 0.1 eV per atom above the lowest, with another gap and another ranking of the magnetic orders.", "The ground state's moments on uranium are the spins alone, without the orbital moments that spin–orbit coupling brings. The real moments on uranium, and their order, may be quite different, or they may vanish.", "r²SCAN puts the filled 5f levels of uranium too high and the empty ones too low, so the real gap may be much wider than r²SCAN's.", "r²SCAN+rVV10 can choose the wrong magnetic order, or give one to a crystal that really has none."], "structure": {"cell": {"a": 12.502, "b": 4.151, "c": 7.048, "beta": 101.18}, "sites": [["Y", "2a", 0, 0, 0], ["U", "2d", 0, 0.5, 0.5], ["Se", "4i", 0.1227, 0, 0.388], ["Se", "4i", 0.3772, 0, 0.1369]], "relaxed_in": "r²SCAN+rVV10", "starting_structure": "a calculated one from the Alexandria database"}, "values": {"band_gap_eV": 1.72, "gap_type": "indirect", "least_direct_gap_eV": 1.77, "band_gap_with_spin_orbit_eV": null}, "ground_state": {"method": "r²SCAN+rVV10", "program": "dft", "energy_above_hull_meV_per_atom": 61, "band_gap_eV": 0.98, "band_gap_with_spin_orbit_eV": 0.88, "magnetic_order": "antiferromagnetic"}, "notes_on_the_results": {"notes": ["HSE06 with spin–orbit coupling isn't set up here for magnets. The change that the coupling makes in r²SCAN+rVV10 would leave a gap of 1.62 eV, but what it does to this partly filled shell there needn't hold in HSE06."]}, "run_times": {"this_property": ["HSE06 single point with band energies, 2 runs (12 atoms, 24 k-points, bands at 6 k-points, spin-polarised): 12 to 19 min each on 16 vCPUs (Intel Xeon).", "PBEsol+U single point, 2 runs (12 atoms, 12 k-points, spin-polarised): 15 to 20 s each on 4 vCPUs (AMD EPYC).", "PBEsol+U search for the lowest filling of the orbitals (12 atoms, 12 k-points, spin-polarised, light settings): 24 s on 4 vCPUs (AMD EPYC).", "Together these used 8.3 vCPU-hours."]}}